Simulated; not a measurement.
{"formula": "PrMn7O12", "space_group": "C2/m", "property": "orbital make-up of the electronic states", "method": {"name": "r²SCAN+U (U = 1.7 eV on Mn), with Löwdin's projections of the states", "program": "our DFT code", "known_error": "In our tests on eleven compounds of Cr to Ni, VASP's U, which acts on other orbitals than our DFT code's, gave the d states 1 to 9 points more of the valence edge, in one made the lowest empty state another band's, and moved the d states' centre up by up to 0.4 eV and the anion's p down by up to 0.6 in the five where those were compared, while another choice of orbitals often changes a share by 10 to 60% of itself."}, "notes": ["Our DFT code projects the states on free atoms' orbitals, made orthogonal by Löwdin's method, and our own script averages over energy, so counts and shares are approximate.", "A shell's centre is the mean energy of the middle 80% of its filled states, over all its element's atoms, and its marks are the means around their 10% and 90% points. Its count includes its share of the bonds, so a formally empty shell has one too.", "What a shell has below the lowest energy that is counted, as in the 2s bands of N, O and F, is left out, so its count can be short.", "Energies are from the Fermi level, and states are counted down to −12 eV. A shell may have gaps between its marks, so its centre is a mean and needn't be a level. Weight in a distant band can pull a mark far out, and the centre too.", "The U lowers the filled states of the shell that it acts on and raises the empty ones, so these figures depend on its size.", "Densities of states are of both spins, and are converged to about 5%, except beside narrow peaks and in dips. Those at the Fermi level are averaged over about 0.1 eV, so beside a steep edge they take in its tail.", "The rest of the states lies in shells that aren't named, such as most elements' outer s, or in no orbital, as between the atoms. Most metals' empty p shells aren't projected on, so their neighbours' counts and shares take in part of that weight.", "The d shell of Pr is wide enough to take in part of the neighbours' states, so its weight in the filled states and at the Fermi level can be too high.", "The remaining notes are on the crystal's structure and ground state.", "The crystal's structure is within 0.1 Å of space group Im-3.", "Pr is calculated as trivalent, with its 4f electrons held in the core, so their moment and levels are left out. Its PAW file is pslibrary's, regenerated with an added f projector that was set by agreement with VASP.", "r²SCAN+U can choose the wrong magnetic order, or give one to a crystal that really has none."], "caution": "The crystal's structure or ground state is in some doubt; see the notes after the results.", "values": {"filled_shells": {"Pr 5d": {"electrons_per_atom": 1.2, "centre_eV": -4.75, "lower_mark_eV": -7.0, "upper_mark_eV": -2.5}, "Mn 3d": {"electrons_per_atom": 4.9, "centre_eV": -4.7, "lower_mark_eV": -6.9, "upper_mark_eV": -2.0}, "O 2p": {"electrons_per_atom": 5.1, "centre_eV": -4.53, "lower_mark_eV": -6.9, "upper_mark_eV": -2.3}}, "states_at_the_fermi_level_per_eV_per_atom": 0.14, "mean_states_per_eV_per_atom_in_ranges_from_the_fermi_level": {"−1.5 to 0 eV": 0.13, "−0.3 to 0 eV": 0.14, "0 to 0.3 eV": 0.14, "0 to 1.5 eV": 0.21}, "shares_at_the_fermi_level_percent": {"Mn 3d": 51, "O 2p": 41, "the rest": 7}, "states_at_the_fermi_level_per_eV_per_atom_of_its_element": {"Pr 5d": 0.014, "Mn 3d": 0.2, "O 2p": 0.096}}, "structure": {"cell": {"a": 10.568, "b": 7.463, "c": 7.473, "beta": 134.81}, "sites": [["Pr", "2a", 0, 0, 0], ["Mn", "2b", 0, 0.5, 0], ["Mn", "2c", 0, 0, 0.5], ["Mn", "2d", 0, 0.5, 0.5], ["Mn", "4e", 0.25, 0.25, 0], ["Mn", "4f", 0.25, 0.25, 0.5], ["O", "4i", 0.1732, 0, 0.8662], ["O", "4i", 0.1765, 0, 0.4851], ["O", "8j", 0.0057, 0.3083, 0.8308], ["O", "8j", 0.1917, 0.3247, 0.6922]], "relaxed_in": "r²SCAN+U (U = 1.7 eV on Mn)", "starting_structure": "a calculated one from the Materials Project"}, "ground_state": {"method": "r²SCAN+U", "program": "our DFT code", "energy_above_hull_meV_per_atom": 12, "magnetic_order_without_4f_moments": "ferromagnetic", "kind_of_order_is_decided_in_this_method": false}, "notes_on_the_results": {"notes": ["Within 1.5 eV of the Fermi level the density of states, per eV and atom and averaged over about 0.1 eV, is highest (0.32) at +1.10 eV. Unaveraged, it is under 0.002, as in a gap or a very light band, from about −1.72 to −1.37 eV.", "The remaining notes are on the crystal's structure and ground state.", "The electrons with a U may settle in several states, and this is the lowest that a search found in this cell.", "The crystal comes out as a metal with its U, which suits insulators: a U favours moments, and an order of charges or orbitals that would open a gap can be missed."]}, "run_times": {"this_property": ["Our DFT code, r²SCAN+U single point with density of states (20 atoms, 7×7×7 k-mesh, 13×13×13 k-mesh for the density of states, spin-polarised): 3.1 min on 16 vCPUs (AMD EPYC)."]}}